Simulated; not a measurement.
{"title": "PH₃ forming from PH₂ and a neighbouring PH, on bare GaP(110) (after 3 HCl)", "sort": "an anion's removal by a neighbour's proton", "process": "chemical etching, by neutral molecules or atoms in a vacuum, with no ions, light or solvent", "equation": "*PH₂ + *PH → *P + PH₃(g)", "notation": "A star marks an atom that is bound to the rest of the solid, a dot a dangling bond, and (g) one molecule or atom in the gas.", "surface": "bare GaP(110). The surface had already been through *Ga + *P + HCl(g) → *Ga–Cl + *P–H. Then came *Ga + *PH + HCl(g) → *Ga–Cl + *PH–H. Then came *Ga + *P + HCl(g) → *Ga–Cl + *P–H. Each earlier step gave the lowest such product that a search found, whatever its barrier. Their halogens were then tried in other places nearby, which gave no form over 0.1 eV lower.", "series": [{"series": "An anion takes a neighbour's proton and leaves (the earlier steps: 3 × HCl)", "what_changes": "the surface and its site", "here": "bare GaP(110); PH₂"}], "method": {"slab": "The slab was cut from the bulk crystal, with 5 atomic layers and a bare, relaxed back. The lowest 2 are held. For this record DFT relaxed all but the 24 held atoms of the slab's 66 (Ga₃₀P₃₀H₃Cl₃), in a periodic cell of 11.53 by 10.87 Å at 90° (1.25 nm²) that is 22.5 Å high. The cell's sides and the held atoms' places were set beforehand, with our DFT code, another plane-wave PAW code.", "dft": "Plane-wave PAW DFT in VASP 6.6.1, with a cutoff of 500 eV, a 2×2 mesh of k-points shifted from Γ by 0.5 and 0.5 of a step, Gaussian smearing of 0.01 eV and a dipole correction. Each gas is one molecule in a box, at the same cutoff. The PAW datasets are VASP's Cl_h, Ga_d, H_GW and P_h, whose projectors are applied in real space on slabs. Structures were converged on r²SCAN+rVV10's own forces, to 0.03 eV/Å unless a doubt says otherwise, by our optimiser, in which a learned potential only chooses the next point. Each energy is then a single point from a fresh start, with its total moment held at a whole number. Where a closed shell on a slab had orbitals that polarise easily, or a narrow gap, a start with opposed moments was tried too, and a triplet if that won, if the gap was narrow or, in r²SCAN+rVV10, if one atom had filled and empty levels close together. A molecule with a small gap was tried at other total moments. Other methods began from r²SCAN+rVV10's moments, and on a slab kept an open shell's total. The lowest state is given, and that search can miss a lower one. The values in HSE06-D3(BJ), rev-vdW-DF2 and RPBE are such single points on r²SCAN+rVV10's structures, and not those methods' own minima or saddles. RPBE has no dispersion term, so can put a state that dispersion binds, as it does a large adsorbed molecule, far too high. Short launches in RPBE start each run, seed its spins, and print the charges of r²SCAN+rVV10's orbitals, which they then hold still. Their energies and forces, of which VASP can warn, aren't used. HSE06's exact exchange is on VASP's coarser grid (PRECFOCK = Fast), which by an estimate puts about 1% of such cases off by 0.02 to 0.05 eV, or over 10% of a small value.", "search": "Paths were searched with the potential PET-MAD (PET-MAD-S 1.6, learned from r²SCAN without spin), with D3(BJ) added. From 1 choice of reacting atoms it relaxed 95 poses with the bonds half made, tried to climb from 1 of them to saddles, and drove the bonds from 10 other starts, and found 11 paths, repeats included. 3 of the lowest paths were then tried in DFT. The record gives the lowest, preferring those without side reactions. Each saddle has a negative curvature in DFT, and was followed down on both sides. A lower path, or another reaction altogether, may exist. Beside those counts, a second search from 21 new starts, with another learned potential, offered DFT one further path. The lowest product was also sought by a second search, from new starts.", "zero_point_terms": "They are harmonic, from the vibrations of 14 atoms at and around the reacting bonds, with all the others held. DFT's are from central differences of 0.03 Å, which soften the turning of an X–H, so that a free H₂'s or HF's reads up to about 200i cm⁻¹. "}, "known_errors": ["This sort of step hasn't been checked against measurements. Where 17 saddles from the same search were set against experiments, mostly for small molecules on silicon and metals, r²SCAN+rVV10's energy from the gas was off by 0.38 eV on average (70% of their mean size), and too low in 16. These checks, and any counts of repeated searches, are from calculations in our DFT code, another code. The quickest 26 of 28 steps that were searched afresh in both codes had the same sort of outcome, though in one a search found only a part of the path. Their r²SCAN+rVV10 barriers and other energies differed by a mean 0.018 eV (under 2%), and by at most 0.05 eV but for two reaction energies (0.13 and 0.28 eV), whose searches probably found different products. The other 2 weren't compared.", "In a random 44 steps with a whole barrier, a harder search from another seed moved that by a mean 0.04 eV (3%), and lowered no highest saddle by over 0.05 eV, but in two it found only a barrier 0.3 or 0.5 eV (5 or 48%) higher. Of eight with a partial or stray path, it lowered one by 1.05 eV (75% of those barriers' mean). Of 11 with no barrier, it gave a saddle in one. ", "Energies are electronic ones, extrapolated to no smearing, with no zero-point, thermal or entropy terms and no spin–orbit coupling. They hold for this slab and coverage, and the slab's size wasn't varied for this case.", "A surface that earlier steps prepared may not be in its lowest form. "], "reacting_bonds": {"mechanism_searched": "A proton moves from PH to PH₂, which leaves as PH₃.", "site_and_mechanism": "directly", "bonds_to_form": ["P55–H66"], "bonds_to_break": ["P59–H66"], "bonds_free_to_break_or_stay": ["P55–Ga40", "P55–Ga49"]}, "outcome": "One saddle was found on the path. The step's largest rise is from the surface before the step to the products apart. ", "values": [{"quantity": "barrier", "definition": "The energy of the saddle less that of the surface before the step.", "eV": {"r²SCAN+rVV10": 1.86, "HSE06-D3(BJ)": 1.97, "rev-vdW-DF2": 1.69, "RPBE": 1.64}, "agreement": "The slab's 3 methods with dispersion span 0.28 eV, or 15% of r²SCAN+rVV10's value.", "zero_point_term_to_add_eV": {"r²SCAN+rVV10": -0.14}}, {"quantity": "reverse barrier", "definition": "The energy of the saddle less that of the path's end.", "eV": {"r²SCAN+rVV10": 0.61, "HSE06-D3(BJ)": 0.64, "rev-vdW-DF2": 0.59, "RPBE": 0.57}, "agreement": "The slab's 3 methods with dispersion span 0.05 eV, or 8% of r²SCAN+rVV10's value.", "zero_point_term_to_add_eV": {"r²SCAN+rVV10": -0.12}}, {"quantity": "largest rise", "definition": "Each method's own largest rise from one state to a later one, between the reactants and the products, among the states that it calculated. In r²SCAN+rVV10 it's from the surface before the step to the products apart. In r²SCAN+rVV10 its surface after the step lies 1.35 eV above the lowest product found, so a better way to the gas may need up to that much less.", "eV": {"r²SCAN+rVV10": 2.28, "HSE06-D3(BJ)": 2.53, "rev-vdW-DF2": 1.98, "RPBE": 1.64}, "agreement": "The slab's 3 methods with dispersion span 0.55 eV, or 24% of r²SCAN+rVV10's value.", "zero_point_term_to_add_eV": {"r²SCAN+rVV10": -0.09}}, {"quantity": "reaction energy", "definition": "The energy of the products apart less that of the surface before the step. It's negative where the step releases energy. The surface after was relaxed from this path's end, and may not be in its lowest form.", "eV": {"r²SCAN+rVV10": 2.28, "HSE06-D3(BJ)": 2.53, "rev-vdW-DF2": 1.98, "RPBE": 1.11}, "agreement": "The slab's 3 methods with dispersion agree on the sign, and span 0.55 eV, or 24% of r²SCAN+rVV10's value. RPBE, without dispersion, has the same sign as r²SCAN+rVV10.", "zero_point_term_to_add_eV": {"r²SCAN+rVV10": -0.09}}, {"quantity": "reaction energy to the lowest product found", "definition": "The same equation's energy, to the lowest product of a separate search over sites and conformers, which a learned potential proposed and DFT relaxed. No path to that product was calculated. This case's series take this value. Its route or site: directly. In it Ga40 is bonded to P46, P44, P34 and Cl61; Ga49 is bonded to Cl65, P59, P43 and Cl61; P59 is bonded to Ga49, Ga53 and Ga38. The lowest product also has Ga40–Cl61, Ga49–Cl65 and Ga51–Cl61 formed, and Ga53–Cl65 parted, which its energy includes.", "eV": {"r²SCAN+rVV10": 0.93, "HSE06-D3(BJ)": 1.13, "rev-vdW-DF2": 0.74, "RPBE": 0.08}, "agreement": "The slab's 3 methods with dispersion agree on the sign, and span 0.39 eV, or 42% of r²SCAN+rVV10's value. RPBE, without dispersion, has the same sign as r²SCAN+rVV10."}, {"quantity": "reaction energy before anything leaves", "definition": "The energy of the path's end less that of the surface before the step.", "eV": {"r²SCAN+rVV10": 1.25, "HSE06-D3(BJ)": 1.33, "rev-vdW-DF2": 1.11, "RPBE": 1.07}, "agreement": "The slab's 3 methods with dispersion agree on the sign, and span 0.22 eV, or 18% of r²SCAN+rVV10's value. RPBE, without dispersion, has the same sign as r²SCAN+rVV10.", "zero_point_term_to_add_eV": {"r²SCAN+rVV10": -0.01}}, {"quantity": "desorption energy of what leaves", "definition": "The energy of the products apart less that of the path's end. It includes the surface's relaxation afterwards, and no barrier to it was searched for. In r²SCAN+rVV10 its surface after the step lies 1.35 eV above the lowest product found, so a better way to the gas may need up to that much less.", "eV": {"r²SCAN+rVV10": 1.03, "HSE06-D3(BJ)": 1.2, "rev-vdW-DF2": 0.87, "RPBE": 0.03}, "agreement": "The slab's 3 methods with dispersion agree on the sign, and span 0.33 eV, or 32% of r²SCAN+rVV10's value.", "zero_point_term_to_add_eV": {"r²SCAN+rVV10": -0.08}}], "rate_constants": {"about": "log₁₀ of rates in s⁻¹ over one saddle at one site, by harmonic transition-state theory. Each takes its method's energies, and r²SCAN+rVV10's quantum vibrations of the atoms that the zero-point terms cover, with those under 50 cm⁻¹ raised to that. The spread is that of the methods with dispersion. It isn't the whole error, since tunnelling, other paths, anharmonic motion and the other atoms' entropy are left out. None is given where a barrier is too low for the theory, or from a molecule that the method binds by under 3kT. They haven't been checked against measurements, and aren't rates of growth or etching.", "tables": [{"of": "From the surface before the step over the saddle. The products lie above this saddle, so the whole step can be far slower.", "rates": [{"celsius": 25, "log10_per_second": {"r²SCAN+rVV10": -15.7, "HSE06-D3(BJ)": -17.6, "rev-vdW-DF2": -12.9, "RPBE": -12.1}, "spread_in_decades": 4.7}, {"celsius": 250, "log10_per_second": {"r²SCAN+rVV10": -2.9, "HSE06-D3(BJ)": -4.0, "rev-vdW-DF2": -1.3, "RPBE": -0.9}, "spread_in_decades": 2.7}, {"celsius": 600, "log10_per_second": {"r²SCAN+rVV10": 4.0, "HSE06-D3(BJ)": 3.3, "rev-vdW-DF2": 4.9, "RPBE": 5.2}, "spread_in_decades": 1.6}]}, {"of": "Backwards from the path's end over the saddle.", "rates": [{"celsius": 25, "log10_per_second": {"r²SCAN+rVV10": 4.2, "HSE06-D3(BJ)": 3.8, "rev-vdW-DF2": 4.6, "RPBE": null}, "spread_in_decades": 0.8}, {"celsius": 250, "log10_per_second": {"r²SCAN+rVV10": 7.8, "HSE06-D3(BJ)": 7.6, "rev-vdW-DF2": 8.0, "RPBE": null}, "spread_in_decades": 0.4}, {"celsius": 600, "log10_per_second": {"r²SCAN+rVV10": 9.8, "HSE06-D3(BJ)": 9.7, "rev-vdW-DF2": 9.9, "RPBE": null}, "spread_in_decades": 0.2}]}]}, "states": {"about": "All of these are r²SCAN+rVV10's, unless a key names another method. An atom's number is its place in the cell, and a bonded neighbour is any atom within about 1.3 times the sum of the covalent radii, which at a saddle can be a mere contact. Energies count from the surface before the step, with any arriving gas far away. An imaginary wavenumber is from DFT's curvature along a direction that the optimiser's model gave, so its size is roughly a lower limit. Stiff vibrations are the harmonic ones above 1300 cm⁻¹, of the atoms around the reacting bonds alone. A slab's gap and edges are those of the whole thin slab at its k-points, surface states and underside included, so they aren't the material's own. Those points omit Γ, so they can overstate even the slab's gap, and serve only to compare states. Where a molecule has no bound empty level, its LUMO is a state of its box. The dipole is the whole cell's, and is positive where its positive end is on top. Bader's charges are from VASP's smooth valence density, in basins that critic2 found, and in tests lay up to 0.23 e from those of our DFT code (about 6% of Si's, and 10% of H's). ", "in_order": [{"state": "the surface before the step", "is": "a minimum", "energy_eV": 0.0, "lengths_Å": {"P55–H66": 3.68, "P59–H66": 1.42, "P55–Ga40": 2.39, "P55–Ga49": 2.39}, "stiff_vibrations_per_cm": [2397, 2401, 2425], "bonded_neighbours_Å": {"Ga40": "P46 2.32, P44 2.34, P34 2.34, P55 2.39", "Ga49": "Cl61 2.15, P43 2.34, P59 2.35, P55 2.39", "P55": "H62 1.41, H64 1.41, Ga40 2.39, Ga49 2.39", "P59": "H66 1.42, Ga49 2.35, Ga38 2.35, Ga53 2.36", "H66": "P59 1.42"}, "bader_charges_e": {"Ga40": 0.87, "Ga49": 1.1, "P55": 0.6, "P59": -0.14, "H66": -0.42}, "gap_eV": {"r²SCAN+rVV10": 1.82, "HSE06-D3(BJ)": 2.27}, "band_edges_from_the_vacuum_eV": {"r²SCAN+rVV10": {"highest_filled": -6.33, "lowest_empty": -4.52}, "HSE06-D3(BJ)": {"highest_filled": -6.62, "lowest_empty": -4.35}}, "dipole_e_Å": -0.37}, {"state": "the path's start", "is": "a minimum", "energy_eV": 0.0, "lengths_Å": {"P55–H66": 3.68, "P59–H66": 1.42, "P55–Ga40": 2.39, "P55–Ga49": 2.39}}, {"state": "the saddle", "is": "a saddle", "energy_eV": 1.86, "lengths_Å": {"P55–H66": 1.85, "P59–H66": 1.67, "P55–Ga40": 2.41, "P55–Ga49": 3.3}, "angles_deg": {"P59–H66–P55": 148, "Ga40–P55–H66": 113, "Ga49–P55–H66": 49}, "imaginary_wavenumber_per_cm": 908, "stiff_vibrations_per_cm": [2364, 2401], "bonded_neighbours_Å": {"Ga40": "P46 2.33, P44 2.34, P34 2.36, P55 2.41", "Ga49": "Cl61 2.13, P43 2.27, P59 2.28", "P55": "H62 1.42, H64 1.42, Ga40 2.41", "P59": "H66 1.67, Ga49 2.28, Ga38 2.34, Ga53 2.42", "H66": "P59 1.67"}, "bader_charges_e": {"Ga40": 0.86, "Ga49": 1.06, "P55": 0.68, "P59": -0.66, "H66": 0.06}, "gap_eV": {"r²SCAN+rVV10": 1.8, "HSE06-D3(BJ)": 2.25}, "dipole_e_Å": -0.38}, {"state": "the path's end", "is": "a minimum", "energy_eV": 1.25, "lengths_Å": {"P55–H66": 1.41, "P59–H66": 3.07, "P55–Ga40": 2.52, "P55–Ga49": 3.52}, "stiff_vibrations_per_cm": [2366, 2430, 2446], "bonded_neighbours_Å": {"Ga40": "P46 2.32, P44 2.32, P34 2.34, P55 2.52", "Ga49": "Cl61 2.15, P59 2.26, P43 2.31", "P55": "H62 1.41, H66 1.41, H64 1.42, Ga40 2.52", "P59": "Ga49 2.26, Ga38 2.33, Ga53 2.37", "H66": "P55 1.41"}, "bader_charges_e": {"Ga40": 0.86, "Ga49": 1.0, "P55": 1.33, "P59": -0.75, "H66": -0.41}, "gap_eV": {"r²SCAN+rVV10": 1.81, "HSE06-D3(BJ)": 2.26}, "dipole_e_Å": -0.38}, {"state": "the surface after the step", "is": "a minimum", "bonded_neighbours_Å": {"Ga40": "P46 2.28, P44 2.28, P34 2.29", "Ga49": "Cl61 2.13, P59 2.25, P43 2.34", "P59": "Ga49 2.25, Ga38 2.31, Ga53 2.37"}, "bader_charges_e": {"Ga40": 0.81, "Ga49": 1.02, "P59": -0.72}, "gap_eV": {"r²SCAN+rVV10": 1.74, "HSE06-D3(BJ)": 2.21}, "band_edges_from_the_vacuum_eV": {"r²SCAN+rVV10": {"highest_filled": -6.67, "lowest_empty": -4.92}, "HSE06-D3(BJ)": {"highest_filled": -6.96, "lowest_empty": -4.74}}, "dipole_e_Å": -0.64}, {"state": "the leaving gas", "is": "a molecule of PH₃", "lengths_Å": {"P55–H66": 1.42}, "stiff_vibrations_per_cm": [2390, 2399, 2399], "bonded_neighbours_Å": {"P55": "H64 1.42, H66 1.42, H62 1.42", "H66": "P55 1.42"}, "bader_charges_e": {"P55": 1.35, "H66": -0.45}, "homo_lumo_gap_eV": {"r²SCAN+rVV10": 6.76, "HSE06-D3(BJ)": 6.93}}]}, "structures": {"about": "Positions in Å of the reacting groups and the atoms that hold them, with the vacuum along +z. The minima and saddles are r²SCAN+rVV10's. The slab is periodic in its plane, so two bonded atoms may be printed a cell apart.", "the path's start": "P34 5.77 1.34 10.04; Ga38 1.90 2.73 11.91; Ga40 5.77 2.79 11.88; P43 3.85 -1.38 12.02; P44 3.82 4.08 11.92; P46 7.72 4.04 11.95; Ga49 3.75 -0.09 13.97; Ga53 -0.13 0.07 13.93; P55 5.40 1.64 13.95; P59 1.87 1.31 13.79; Cl61 3.83 -1.12 15.85; H62 4.89 2.64 14.80; H64 6.57 1.34 14.68; H66 1.90 2.14 14.94", "the saddle": "P34 5.77 1.35 10.08; Ga38 1.93 2.67 11.95; Ga40 5.77 2.77 11.96; P43 3.85 -1.47 11.91; P44 3.82 4.08 11.91; P46 7.73 4.04 11.94; Ga49 3.22 -0.39 13.81; Ga53 -0.10 0.20 14.01; P55 5.25 2.18 14.24; P59 1.95 1.50 13.97; Cl61 3.97 -1.05 15.69; H62 5.73 3.37 14.84; H64 6.06 1.25 14.94; H66 3.43 2.00 14.54", "the path's end": "P34 5.77 1.33 10.07; Ga38 1.91 2.62 12.01; Ga40 5.77 2.85 11.85; P43 3.83 -1.40 11.98; P44 3.79 4.07 11.93; P46 7.74 4.06 11.93; Ga49 3.19 -0.23 13.88; Ga53 -0.01 0.21 13.93; P55 5.76 2.15 14.27; P59 1.90 1.61 14.10; Cl61 4.00 -1.06 15.68; H62 6.84 2.76 14.94; H64 5.79 0.86 14.87; H66 4.65 2.70 14.94"}, "run_times": ["search for the lowest product with the learned potential PET-MAD and D3(BJ), 4 runs (62 to 66 atoms): 89 to 281 s each on 16 vCPUs (AMD EPYC).", "r²SCAN+rVV10 relaxation in VASP, with the learned potential PET-MAD choosing the steps (60 atoms): 1,284 s on 16 vCPUs (AMD EPYC).", "r²SCAN+rVV10 single point in VASP, after a rough start in RPBE, 17 runs (60 to 66 atoms): 326 to 3,011 s each on 32 vCPUs (AMD EPYC, Intel Xeon).", "r²SCAN+rVV10 relaxation of a molecule in VASP, with the learned potential PET-MAD choosing the steps, 4 runs (2 to 4 atoms): 57 to 216 s each on 8 vCPUs (AMD EPYC, Intel Xeon).", "r²SCAN+rVV10 single point of a molecule in VASP, after a rough start in RPBE, 3 runs (2 to 4 atoms): 71 to 115 s each on 8 vCPUs (AMD EPYC).", "r²SCAN+rVV10 relaxation in VASP, with the learned potential PET-MAD choosing the steps, 12 runs (62 to 66 atoms): 557 to 2,023 s each on 32 vCPUs (AMD EPYC, Intel Xeon).", "relaxations with the learned potential PET-MAD and D3(BJ), 3 runs (62 to 66 atoms): 88 to 283 s each on 8 vCPUs (AMD EPYC).", "search for the step's paths with the learned potential PET-MAD and D3(BJ) (66 atoms): 1,016 s on 16 vCPUs (AMD EPYC).", "starts for a second search with the learned potential PET-MAD and D3(BJ) (66 atoms): 237 s on 8 vCPUs (AMD EPYC).", "searches for saddles and their ends with a learned potential, and not DFT (66 atoms): 40 s on one shared H100.", "single points on a second search's paths with the learned potential PET-MAD and D3(BJ) (66 atoms): 27 s on 4 vCPUs (AMD EPYC).", "r²SCAN+rVV10 search for saddles and their ends in VASP, with the learned potential PET-MAD choosing the steps (66 atoms): 7,975 s on 32 vCPUs (Intel Xeon).", "first guesses at the step's saddles with the learned potential PET-MAD and D3(BJ) (66 atoms): 324 s on 16 vCPUs (AMD EPYC).", "relaxations with a learned potential, and not DFT (62 atoms): 4 s on one shared H100.", "checks of the proposed structures with the learned potential PET-MAD and D3(BJ) (66 atoms): 26 s on 8 vCPUs (AMD EPYC).", "rev-vdW-DF2 single point in VASP, after a rough start in RPBE, 5 runs (62 to 66 atoms): 300 to 447 s each on 16 vCPUs (AMD EPYC, Intel Xeon).", "RPBE single point in VASP, after a rough start in RPBE, 5 runs (62 to 66 atoms): 254 to 319 s each on 16 vCPUs (AMD EPYC, Intel Xeon).", "HSE06-D3(BJ) single point in VASP, after a rough start in RPBE, 5 runs (62 to 66 atoms): 1,676 to 3,668 s each on 32 vCPUs (AMD EPYC).", "rev-vdW-DF2 single point of a molecule in VASP, after a rough start in RPBE (4 atoms): 41 s on 8 vCPUs (AMD EPYC).", "RPBE single point of a molecule in VASP, after a rough start in RPBE (4 atoms): 21 s on 8 vCPUs (AMD EPYC).", "HSE06-D3(BJ) single point of a molecule in VASP, after a rough start in RPBE (4 atoms): 30 s on 8 vCPUs (AMD EPYC).", "r²SCAN+rVV10 force constants by finite differences in VASP, 4 runs (62 to 66 atoms): 8,243 to 11,059 s each on 32 vCPUs (AMD EPYC).", "r²SCAN+rVV10 force constants by finite differences in VASP (4 atoms): 669 s on 8 vCPUs (AMD EPYC)."]}